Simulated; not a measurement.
{"material": "Ti₂Pd₃ on α-Ga₂O₃(0001)", "family": "contacts to zinc oxide and gallium oxide", "design": {"semiconductor": "alpha-Ga2O3", "face": "(0001)", "contact": "Ti2Pd3"}, "name": "Ti₂Pd₃ on α-Ga₂O₃(0001)", "semiconductor": "alpha-Ga2O3", "semiconductor_face": "(0001)", "contact": "Ti2Pd3", "contact_structure": "relaxed from COD 1522188", "contact_space_group": "Cmcm", "spin": "none, so any magnetic order is left out", "terminating_element": null, "segregated_element": null, "method": "Periodic cells of alternating semiconductor and contact, each with two interfaces and its own orientation of the contact, which takes the strain. The learned potential PET-MAD chose each cell's endings and arrangement. Our DFT code then relaxed all but the semiconductor's middle in r²SCAN (PAW, 480 eV). A barrier joins r²SCAN's Fermi level to the bulk's HSE06 band edges through the electrostatic potential in that middle, with spin–orbit coupling in the valence edge. It and the interface energy are means of the cell's two interfaces. The interface energy is against the bulk semiconductor and the strained contact, whose strain energy is the learned potential's, at the chemical potentials given, which are in the middle of any range that is left free, and against the pure element for any added atoms. That with no reservoir has each cell at the potentials that favour it least, of those that the two crystals allow. A relaxation has settled once its forces are under 0.12 eV/Å and the next step promises under 0.03 eV, or once they are under 0.35 eV/Å and two steps have gained under 0.03 eV.", "check_against_measurements": {"summary": "This method failed its comparison with measurements on such contacts. Against published electron barriers of 28 contacts on ZnO and β-Ga₂O₃, it was 0.57 eV off (root mean square), and 0.28 eV too low on average. The difference between two contacts was 0.75 eV off, which is worse than the 0.25 eV of predicting none, as it makes barriers vary with the metal far more than measured ones do. Compounds and interface energies are unchecked. That comparison came before the search was made to favour stoichiometric faces, and a rerun of most of its cases was still worse than predicting none. The calculated gaps of ZnO and β-Ga₂O₃ are only 2.50 and 4.19 eV, against a measured 3.35 (as quoted in Allen's thesis, University of Canterbury, 2008) and 4.88 (as quoted by Mock et al., Physical Review B 96, 245205, 2017), so hole barriers are probably too low. So these values are this method's, and aren't known to be a real contact's.", "properties": {}}, "notes": ["every interface is clean and at 0 K; the search lets the outer 3 to 4 Å of each crystal mix, which for a reactive metal can take up most or all of the contact, as that may be only 11 Å thick", "the search is short and can miss the lowest arrangement, and the barriers have no image lowering or band bending", "the k-mesh is shifted to leave out the zone's centre, so states at a band's very edge aren't sampled; a negative barrier means that the Fermi level lies in the band, and its size is rough", "VASP supplied the band edges' small steps from the k-mesh to the true extrema, and the spin–orbit shift", "in choosing the cells, any more or less O than a stoichiometric face has was priced at whichever end of the semiconductor's range of chemical potentials favours it least"], "caution": "Some of these results are doubtful; see the notes after them.", "electron_barrier_eV": 0.33, "hole_barrier_eV": 4.29, "hse06_band_gap_eV": 4.62, "interface_energy_J_per_m2": -3.55, "interface_energy_with_no_reservoir_J_per_m2": 0.07, "values_are": "means over the cells", "cells_without_a_result": 0, "barrier_standard_error_eV": 1.0, "barrier_standard_error_is": "from the difference between a cell's two interfaces", "chemical_potentials_against_the_elements_eV": {"Ga": -2.59, "O": -1.72, "Ti": -0.79, "Pd": -0.52}, "cells": [{"contact_face": "(100)", "contact_strains_percent": [6.2, -6.1], "area_angstrom2": 43.0, "formula": "Ga34O60Pd24Ti21", "electron_barrier_eV": 0.33, "hole_barrier_eV": 4.29, "interface_energy_J_per_m2": -3.55, "rough_electron_barriers_at_the_semiconductors_upper_and_lower_faces_from_the_field_in_its_middle_eV": [-0.66, 1.33], "depth_of_the_deepest_atom_whose_bonding_differs_from_the_bulks_angstrom": 3.7, "k_mesh": [6, 4, 1], "largest_force_eV_per_angstrom": 0.051, "relaxation_settled": true, "thickest_mixed_layer_angstrom": 1.0, "contact_atoms": 45, "contact_atoms_over_3.6_angstrom_from_the_semiconductors": 27, "structure_from_the_learned_potential": {"lattice_angstrom": [[4.984, 0.0, 0.0], [0.0, 8.633, 0.0], [0.869, -1.604, 37.629]], "species": ["Pd", "Pd", "Pd", "Pd", "Pd", "Pd", "Pd", "Pd", "Ti", "Ti", "Ti", "Ti", "O", "O", "O", "O", "O", "O", "Ga", "Ga", "Ga", "O", "O", "O", "O", "O", "O", "Ga", "Ga", "Ga", "Ga", "O", "O", "O", "O", "O", "O", "Ga", "Ga", "Ga", "Ga", "O", "O", "O", "O", "O", "O", "Ga", "Ga", "Ga", "Ga", "O", "O", "O", "O", "O", "O", "Ga", "Ga", "Ga", "Ga", "O", "O", "O", "O", "O", "O", "Ga", "Ga", "Ga", "Ga", "O", "O", "O", "O", "O", "O", "Ga", "Ga", "Ga", "Ga", "O", "O", "O", "O", "O", "O", "Ga", "Ga", "Ga", "Ga", "O", "O", "O", "O", "O", "O", "Ga", "Ga", "Ga", "Ti", "O", "O", "O", "O", "O", "O", "Ti", "Ti", "Ti", "Ti", "Pd", "Pd", "Pd", "Pd", "Ti", "Ti", "Ti", "Ti", "Pd", "Pd", "Pd", "Pd", "Pd", "Pd", "Pd", "Pd", "Ti", "Ti", "Ti", "Ti", "Pd", "Pd", "Pd", "Pd", "Ti", "Ti", "Ti", "Ti"], "cartesian_positions_angstrom": [[2.989, 3.316, -13.498], [4.751, 5.416, -13.301], [4.571, 1.148, -13.279], [3.022, 7.576, -13.443], [2.032, 1.134, -12.332], [0.567, 7.588, -11.958], [2.234, 5.435, -12.046], [0.573, 3.289, -11.853], [3.209, 2.829, -10.722], [4.924, 5.414, -10.347], [3.044, 8.164, -10.522], [0.777, 1.317, -9.89], [3.924, 1.176, -9.849], [3.63, 4.252, -9.547], [4.017, 6.89, -9.733], [1.625, 8.437, -9.392], [1.086, 5.41, -8.924], [1.887, 2.498, -8.958], [2.402, 4.283, -8.084], [0.089, 5.857, -7.315], [2.453, 1.409, -7.299], [3.275, 5.661, -6.956], [3.284, 3.034, -6.8], [1.005, 4.308, -6.664], [3.427, 8.613, -6.796], [0.716, 1.402, -6.754], [0.854, 7.337, -6.698], [-0.011, 2.871, -5.859], [2.527, 7.226, -5.878], [4.996, 0.018, -5.516], [2.474, 4.304, -5.23], [1.722, 8.525, -4.497], [4.211, 1.578, -4.531], [1.515, 2.879, -4.469], [4.226, 4.212, -4.533], [1.753, 5.872, -4.49], [4.024, 7.176, -4.563], [2.492, 1.439, -3.657], [0.0, 5.755, -3.657], [0.0, 2.878, -3.064], [2.492, 7.194, -3.064], [0.757, 4.445, -2.24], [3.249, 2.75, -2.24], [0.979, 1.439, -2.24], [3.249, 0.128, -2.24], [0.757, 7.066, -2.24], [3.471, 5.755, -2.24], [2.492, 4.316, -1.417], [0.0, 0.0, -1.417], [2.492, 1.439, -0.823], [0.0, 5.755, -0.823], [4.228, 1.311, 0.0], [1.736, 3.006, 0.0], [4.005, 4.316, 0.0], [1.736, 5.627, 0.0], [4.228, 7.322, 0.0], [1.513, 8.633, 0.0], [0.0, 2.878, 0.823], [2.492, 7.194, 0.823], [2.492, 4.316, 1.417], [4.984, 8.633, 1.417], [3.249, 5.884, 2.24], [0.757, 4.188, 2.24], [3.471, 2.878, 2.24], [0.757, 1.567, 2.24], [3.249, 8.505, 2.24], [0.979, 7.194, 2.24], [0.0, 5.755, 3.064], [2.492, 1.439, 3.064], [0.0, 2.878, 3.657], [2.492, 7.194, 3.657], [1.728, 2.748, 4.526], [4.234, 4.438, 4.537], [1.516, 5.765, 4.533], [4.219, 7.063, 4.533], [1.744, 0.121, 4.529], [4.01, 1.448, 4.533], [2.489, 4.316, 5.294], [4.987, 8.633, 5.294], [-0.001, 5.759, 5.899], [2.494, 1.436, 5.889], [0.773, 1.308, 6.774], [0.986, 4.326, 6.784], [0.752, 7.314, 6.783], [3.231, 3.002, 6.785], [3.262, 5.637, 6.796], [3.47, 0.01, 6.793], [4.979, 2.878, 7.506], [2.491, 7.201, 7.558], [0.007, 8.619, 8.134], [2.498, 4.341, 8.14], [4.272, 1.574, 9.001], [4.243, 4.206, 9.006], [1.72, 8.509, 9.018], [1.744, 5.88, 9.052], [1.524, 2.881, 9.059], [4.03, 7.231, 9.085], [2.546, 1.456, 9.711], [0.007, 5.76, 9.827], [0.023, 2.916, 10.346], [2.479, 7.235, 10.492], [3.224, 2.841, 11.18], [3.433, 5.715, 11.275], [2.885, 0.337, 11.274], [0.703, 4.424, 11.349], [0.769, 7.029, 11.351], [0.485, 1.455, 11.567], [2.436, 4.3, 12.123], [1.319, 8.552, 12.556], [3.872, 1.5, 12.61], [4.796, 6.042, 12.844], [2.058, 6.004, 14.23], [3.807, 8.143, 14.195], [3.811, 3.797, 14.29], [1.859, 1.718, 14.389], [1.434, 3.898, 15.658], [1.421, 8.136, 15.717], [4.238, 1.677, 15.727], [4.291, 5.981, 15.793], [3.736, 8.155, 17.029], [3.725, 3.833, 17.069], [1.903, 1.694, 17.14], [1.919, 5.995, 17.106], [4.424, 1.68, 18.516], [4.42, 5.997, 18.534], [1.252, 8.15, 18.603], [1.249, 3.85, 18.625], [3.799, 8.159, 19.733], [3.804, 3.835, 19.783], [1.65, 1.678, 20.006], [1.661, 5.996, 20.023], [4.18, 1.692, 21.31], [4.182, 5.98, 21.329], [1.004, 8.15, 21.48], [1.014, 3.836, 21.503], [1.325, 1.655, 23.063], [1.315, 6.013, 23.102], [3.482, 8.146, 22.622], [3.47, 3.849, 22.789]]}, "structure_relaxed_in_r2scan": {"lattice_angstrom": [[4.984, 0.0, 0.0], [0.0, 8.633, 0.0], [1.025, -1.595, 37.529]], "species": ["Pd", "Pd", "Pd", "Pd", "Pd", "Pd", "Pd", "Pd", "Ti", "Ti", "Ti", "Ti", "O", "O", "O", "O", "O", "O", "Ga", "Ga", "Ga", "O", "O", "O", "O", "O", "O", "Ga", "Ga", "Ga", "Ga", "O", "O", "O", "O", "O", "O", "Ga", "Ga", "Ga", "Ga", "O", "O", "O", "O", "O", "O", "Ga", "Ga", "Ga", "Ga", "O", "O", "O", "O", "O", "O", "Ga", "Ga", "Ga", "Ga", "O", "O", "O", "O", "O", "O", "Ga", "Ga", "Ga", "Ga", "O", "O", "O", "O", "O", "O", "Ga", "Ga", "Ga", "Ga", "O", "O", "O", "O", "O", "O", "Ga", "Ga", "Ga", "Ga", "O", "O", "O", "O", "O", "O", "Ga", "Ga", "Ga", "Ti", "O", "O", "O", "O", "O", "O", "Ti", "Ti", "Ti", "Ti", "Pd", "Pd", "Pd", "Pd", "Ti", "Ti", "Ti", "Ti", "Pd", "Pd", "Pd", "Pd", "Pd", "Pd", "Pd", "Pd", "Ti", "Ti", "Ti", "Ti", "Pd", "Pd", "Pd", "Pd", "Ti", "Ti", "Ti", "Ti"], "cartesian_positions_angstrom": [[2.994, 3.305, -13.41], [4.856, 5.399, -13.278], [4.639, 1.147, -13.29], [3.062, 7.556, -13.337], [2.069, 1.098, -12.221], [0.571, 7.574, -11.889], [2.328, 5.434, -11.886], [0.615, 3.279, -11.79], [3.237, 2.813, -10.687], [4.914, 5.432, -10.367], [3.101, 8.051, -10.411], [0.803, 1.279, -9.887], [3.962, 1.134, -9.849], [3.676, 4.217, -9.488], [4.036, 6.838, -9.471], [1.649, 8.413, -9.343], [1.121, 5.408, -8.933], [1.92, 2.462, -8.905], [2.388, 4.277, -8.087], [0.059, 5.894, -7.421], [2.441, 1.412, -7.308], [3.272, 5.643, -6.888], [3.261, 3.035, -6.738], [0.98, 4.33, -6.657], [3.404, 8.625, -6.743], [0.72, 1.402, -6.697], [0.824, 7.317, -6.653], [-0.012, 2.893, -5.855], [2.513, 7.21, -5.879], [4.986, 0.019, -5.505], [2.476, 4.31, -5.261], [1.712, 8.517, -4.461], [4.216, 1.581, -4.492], [1.517, 2.896, -4.439], [4.217, 4.208, -4.489], [1.756, 5.865, -4.457], [4.01, 7.185, -4.519], [2.492, 1.439, -3.657], [0.0, 5.755, -3.657], [0.0, 2.878, -3.064], [2.492, 7.194, -3.064], [0.757, 4.445, -2.24], [3.249, 2.75, -2.24], [0.979, 1.439, -2.24], [3.249, 0.128, -2.24], [0.757, 7.066, -2.24], [3.471, 5.755, -2.24], [2.492, 4.316, -1.417], [0.0, 0.0, -1.417], [2.492, 1.439, -0.823], [0.0, 5.755, -0.823], [4.228, 1.311, 0.0], [1.736, 3.006, 0.0], [4.005, 4.316, 0.0], [1.736, 5.627, 0.0], [4.228, 7.322, 0.0], [1.513, 8.633, 0.0], [0.0, 2.878, 0.823], [2.492, 7.194, 0.823], [2.492, 4.316, 1.417], [4.984, 8.633, 1.417], [3.249, 5.884, 2.24], [0.757, 4.188, 2.24], [3.471, 2.878, 2.24], [0.757, 1.567, 2.24], [3.249, 8.505, 2.24], [0.979, 7.194, 2.24], [0.0, 5.755, 3.064], [2.492, 1.439, 3.064], [0.0, 2.878, 3.657], [2.492, 7.194, 3.657], [1.734, 2.748, 4.491], [4.229, 4.443, 4.502], [1.513, 5.758, 4.496], [4.227, 7.065, 4.498], [1.739, 0.126, 4.495], [4.007, 1.438, 4.5], [2.489, 4.316, 5.303], [4.988, 8.63, 5.31], [-0.0, 5.761, 5.906], [2.496, 1.43, 5.895], [0.764, 1.313, 6.729], [0.986, 4.318, 6.738], [0.761, 7.32, 6.743], [3.237, 3.006, 6.737], [3.251, 5.637, 6.751], [3.473, -0.004, 6.752], [4.978, 2.878, 7.516], [2.493, 7.196, 7.592], [0.007, 8.616, 8.146], [2.499, 4.342, 8.144], [4.255, 1.577, 8.948], [4.243, 4.205, 8.956], [1.73, 8.515, 8.973], [1.733, 5.885, 8.999], [1.52, 2.876, 8.994], [4.033, 7.212, 9.039], [2.538, 1.474, 9.719], [0.016, 5.743, 9.849], [0.027, 2.91, 10.344], [2.481, 7.234, 10.519], [3.253, 2.846, 11.173], [3.445, 5.706, 11.239], [2.861, 0.372, 11.223], [0.737, 4.437, 11.246], [0.732, 7.061, 11.298], [0.497, 1.449, 11.5], [2.429, 4.3, 12.136], [1.302, 8.567, 12.532], [3.878, 1.497, 12.598], [4.734, 6.149, 12.835], [1.97, 5.987, 14.224], [3.741, 8.164, 14.196], [3.78, 3.808, 14.296], [1.87, 1.715, 14.377], [1.406, 3.892, 15.648], [1.362, 8.149, 15.677], [4.192, 1.683, 15.745], [4.235, 5.97, 15.785], [3.713, 8.152, 17.015], [3.69, 3.829, 17.068], [1.829, 1.678, 17.107], [1.85, 6.006, 17.056], [4.313, 1.673, 18.554], [4.324, 5.994, 18.554], [1.204, 8.143, 18.592], [1.214, 3.854, 18.611], [3.779, 8.151, 19.764], [3.798, 3.838, 19.825], [1.627, 1.684, 19.914], [1.636, 5.992, 19.945], [4.198, 1.694, 21.327], [4.204, 5.982, 21.347], [1.067, 8.152, 21.428], [1.085, 3.839, 21.451], [1.448, 1.661, 22.962], [1.448, 6.016, 23.016], [3.609, 8.146, 22.682], [3.607, 3.858, 22.879]]}}], "notes_on_the_results": {"notes": ["in cell 1 one or more of the contact's atoms have at least four O neighbours, as in their oxide, which the mixed layer's thickness can miss; the barrier is that of this reacted interface", "in cell 1 the two interfaces together hold much more O than the semiconductor's formula gives, as the search could add and remove atoms; a real contact with less O to draw on could have another barrier", "at electron barriers under 0.27 eV the Fermi level is inside r²SCAN's own conduction band, whose electrons may hold the barrier up", "a negative interface energy may mean that the two crystals gain by reacting, or may come from where a free chemical potential was put in its range. The barrier is that of the arrangements found, and another search could give a different one", "the search could add or remove atoms at the chemical potentials given, as if from a reservoir, and the interface energy includes what that gained; had the two crystals been their only source, with pure elements left over, the same cells would give 0.07 J/m², or less if those elements reacted in turn"]}, "run_times": ["structure search with the learned potential PET-MAD, 2 runs (139 to 202 atoms): 1,096 to 1,449 s each on 16 vCPUs (AMD EPYC).", "r²SCAN relaxation in our DFT code (139 atoms): 203 s on 16 vCPUs (AMD EPYC).", "r²SCAN single point in our DFT code (139 atoms): 428 s on 16 vCPUs (AMD EPYC)."]}